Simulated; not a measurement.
{"formula": "AgGeO(AsO4)", "space_group": "C2/c", "property": "phonon spectrum", "method": {"name": "harmonic phonons by finite displacements in r²SCAN", "program": "The DFT code for the forces and phonopy 4.13 for the interpolation, with our own scripts for the force constants and sums", "known_error": "In our tests of r²SCAN on insulators without moments, the highest optical frequency at Γ, without any longitudinal shift, was typically 1.3% from the measured one (91 crystals) and the entropy at 298 K 1.2% (62), with nine in ten within about 6 and 4%, but one soft polar mode was 30% too low."}, "notes": ["The force constants are from frozen waves at 6 distinct wavevectors, on a superlattice that is at least 11 Å across.", "The LO–TO splitting is from Born charges and ε∞ found by perturbation theory with r²SCAN.", "The sums over the modes are given whether or not the crystal survives to each temperature, and leave out anharmonicity and thermal expansion.", "An instability between the calculated wavevectors could be missed, as could a weak one to a uniform strain.", "The Debye temperature is that of a Debye spectrum with the same mean frequency, and can lie far from the usual one, which rests on the sound waves.", "Wavevectors q are in the reciprocal axes of the conventional cell. After ≡ comes the shortest equivalent one.", "The remaining notes are on the crystal's structure and ground state.", "r²SCAN puts Cu's and Ag's filled d levels too high, so such a compound's gap is typically 0.8 to 1.5 eV too narrow, and can close."], "caution": "Some of these results are doubtful; see the notes after them.", "values": {"has_imaginary_modes": false, "highest_frequency_cm-1": 910, "optical_frequencies_at_gamma_cm-1": [57, 82, 85, 113, 119, 123, 139, 165, 180, 181, 182, 192, 215, 229, 233, 246, 261, 280, 283, 295, 300, 310, 313, 321, 360, 379, 379, 406, 407, 424, 470, 481, 483, 514, 522, 669, 753, 756, 767, 783, 784, 825, 826, 835, 896], "frequencies_at_zone_boundary_cm-1": {"q = (1/2, 1/2, 0)": [45, 65, 74, 97, 99, 108, 116, 119, 148, 154, 158, 174, 179, 181, 202, 202, 215, 237, 237, 253, 272, 286, 294, 299, 316, 335, 337, 360, 367, 396, 404, 428, 434, 464, 486, 502, 513, 539, 681, 758, 761, 783, 798, 807, 824, 831, 858, 898], "q = (1, 0, 0) ≡ (0, 1, 0)": [50, 62, 64, 88, 96, 120, 124, 126, 128, 148, 164, 165, 192, 208, 226, 228, 233, 239, 243, 247, 251, 267, 278, 283, 322, 336, 338, 375, 377, 380, 396, 412, 466, 472, 487, 499, 517, 529, 665, 761, 761, 791, 807, 812, 823, 828, 873, 886], "q = (0, 0, 1/2)": [59, 59, 73, 73, 93, 93, 123, 123, 151, 151, 175, 175, 197, 197, 209, 209, 236, 236, 258, 258, 263, 263, 304, 304, 309, 309, 358, 358, 385, 385, 412, 412, 432, 432, 487, 487, 518, 518, 738, 738, 759, 759, 784, 784, 831, 831, 896, 896], "q = (1/2, 1/2, 1/2)": [60, 70, 83, 92, 103, 105, 116, 117, 119, 154, 168, 172, 193, 203, 207, 219, 219, 232, 240, 259, 270, 280, 285, 302, 318, 338, 342, 343, 372, 383, 410, 416, 435, 446, 486, 514, 515, 518, 716, 743, 759, 778, 795, 798, 810, 821, 877, 910], "q = (1, 0, 1/2) ≡ (0, 1, 1/2)": [64, 64, 86, 86, 99, 99, 135, 135, 152, 152, 170, 170, 204, 204, 212, 212, 230, 230, 239, 239, 269, 269, 291, 291, 332, 332, 355, 355, 364, 364, 410, 410, 472, 472, 492, 492, 504, 504, 717, 717, 776, 776, 806, 806, 816, 816, 893, 893]}, "dispersion_cm-1": {"(ζ, 0, 0)": {"ζ = 0": [0, 0, 0, 57, 82, 85, 113, 119, 123, 139, 171, 180, 181, 182, 215, 215, 229, 246, 258, 261, 283, 293, 300, 310, 313, 321, 360, 361, 379, 385, 406, 407, 424, 470, 481, 513, 514, 522, 669, 753, 761, 767, 784, 825, 825, 835, 861, 896], "ζ = 1/2*": [48, 63, 70, 80, 88, 117, 119, 140, 143, 160, 165, 174, 177, 184, 192, 203, 220, 233, 249, 263, 273, 274, 280, 306, 309, 340, 344, 356, 379, 382, 407, 423, 437, 452, 492, 497, 522, 529, 682, 761, 775, 778, 784, 818, 820, 830, 864, 890], "ζ = 1": [50, 62, 64, 88, 96, 120, 124, 126, 128, 148, 164, 165, 192, 208, 226, 228, 233, 239, 243, 247, 251, 267, 278, 283, 322, 336, 338, 375, 377, 380, 396, 412, 466, 472, 487, 499, 517, 529, 665, 761, 761, 791, 807, 812, 823, 828, 873, 886]}, "(0, ζ, 0)": {"ζ = 0": [0, 0, 0, 57, 82, 85, 113, 119, 123, 142, 165, 180, 182, 188, 192, 215, 233, 246, 257, 261, 280, 283, 295, 304, 310, 313, 337, 379, 379, 386, 407, 422, 424, 481, 483, 505, 514, 543, 669, 753, 756, 767, 783, 825, 826, 835, 868, 896], "ζ = 1/2*": [27, 49, 64, 80, 99, 110, 115, 118, 129, 132, 160, 179, 185, 195, 202, 209, 231, 244, 248, 258, 274, 275, 289, 309, 319, 321, 330, 375, 380, 385, 401, 403, 458, 470, 494, 495, 515, 538, 667, 756, 760, 785, 787, 820, 826, 828, 872, 891], "ζ = 1": [50, 62, 64, 88, 96, 120, 124, 126, 128, 148, 164, 165, 192, 208, 226, 228, 233, 239, 243, 247, 251, 267, 278, 283, 322, 336, 338, 375, 377, 380, 396, 412, 466, 472, 487, 499, 517, 529, 665, 761, 761, 791, 807, 812, 823, 828, 873, 886]}, "(0, 0, ζ)": {"ζ = 0": [0, 0, 0, 57, 84, 85, 113, 119, 123, 139, 166, 180, 181, 182, 211, 215, 229, 233, 258, 261, 283, 289, 300, 310, 313, 315, 321, 360, 379, 406, 407, 424, 424, 470, 481, 484, 514, 522, 669, 753, 765, 767, 784, 825, 826, 835, 876, 896], "ζ = 1/4*": [31, 45, 66, 69, 90, 99, 107, 123, 132, 142, 177, 178, 180, 190, 211, 212, 231, 233, 250, 263, 272, 292, 299, 301, 313, 318, 330, 361, 380, 399, 411, 416, 427, 454, 484, 486, 515, 520, 691, 755, 763, 766, 784, 803, 827, 835, 886, 897], "ζ = 1/2": [59, 59, 73, 73, 93, 93, 123, 123, 151, 151, 175, 175, 197, 197, 209, 209, 236, 236, 258, 258, 263, 263, 304, 304, 309, 309, 358, 358, 385, 385, 412, 412, 432, 432, 487, 487, 518, 518, 738, 738, 759, 759, 784, 784, 831, 831, 896, 896]}}, "density_of_states": {"bin_width_cm-1": 50, "percent_of_modes": [1, 9, 10, 10, 10, 9, 8, 7, 5, 6, 5, 0, 0, 1, 1, 8, 6, 4, 1]}, "mean_frequency_cm-1": 377, "mean_frequency_by_element_cm-1": {"Ag": 103, "Ge": 255, "As": 328, "O": 466}, "debye_temperature_of_the_mean_frequency_K": 724, "widest_gap_cm-1": 122, "branch_groups": [{"branches": 38, "range_cm-1": [0, 543], "kinetic_energy_percent": {"O": 56, "Ag": 16, "Ge": 15, "As": 13}}, {"branches": 8, "range_cm-1": [665, 837], "kinetic_energy_percent": {"O": 88, "As": 11}}, {"branches": 2, "range_cm-1": [856, 910], "kinetic_energy_percent": {"O": 88}}], "zero_point_energy_meV_per_atom": 70.1, "vibrational_free_energy_meV_per_atom": {"50 K": 70, "100 K": 68, "200 K": 58, "298 K": 41, "600 K": -47, "1000 K": -219}, "vibrational_entropy_J_per_K_mol_atoms": {"50 K": 1.6, "100 K": 5.5, "200 K": 13.5, "298 K": 20.2, "600 K": 34.9, "1000 K": 46.9}, "isochoric_heat_capacity_J_per_K_mol_atoms": {"50 K": 3.3, "100 K": 8.3, "200 K": 14.9, "298 K": 18.6, "600 K": 22.8, "1000 K": 24.1}, "isochoric_specific_heat_at_298_K_J_per_g_K": 0.443, "mean_on_site_force_constant_N_per_m": {"Ag": 85, "Ge": 368, "As": 728, "O": 259}, "rms_displacement_along_one_axis_at_298_K_Å": null, "rms_displacement_along_one_axis_at_0_K_Å": null, "rms_displacement_by_axis_at_298_K_Å": null}, "structure": {"cell": {"a": 6.707, "b": 8.81, "c": 6.83, "beta": 113.94}, "sites": [["Ag", "4e", 0, 0.334, 0.25], ["Ge", "4a", 0, 0, 0], ["As", "4e", 0, 0.6884, 0.25], ["O", "4e", 0, 0.0656, 0.25], ["O", "8f", 0.104, 0.2001, 0.6109], ["O", "8f", 0.195, 0.4262, 0.9226]], "relaxed_in": "r²SCAN", "starting_structure": "a calculated one from the Alexandria database"}, "ground_state": {"method": "r²SCAN", "program": "dft", "energy_above_hull_meV_per_atom": 40, "magnetic_order": "none"}, "notes_on_the_results": {"notes": ["No mode is imaginary at the wavevectors that were calculated. Between them the interpolation dips to 5i cm⁻¹ in a few modes, which is probably its own error.", "The optical frequencies at Γ are without the shift of the longitudinal modes, which takes none above the highest.", "The zone's boundary is listed only where a wave doubles the cell. The softest mode there has 70% of its kinetic energy on Ag, 12% on O and 11% on Ge, and moves the atoms mostly along c. Ag moves furthest.", "The displacements are unsettled and may be far off, and the sums at 50 to 200 K are less sure than the rest, since they rest on the longest waves, which the interpolation makes too soft.", "The dispersion's lines are in the reciprocal axes of the conventional cell, and run from Γ up to the wave that doubles the primitive cell. A point with * is interpolated, which is least sure for the lowest branches, and can make a real mode imaginary. At ζ = 0 the longitudinal modes have their shift for that direction. Here the interpolation may well make the lowest modes too soft."]}, "run_times": {"this_property": ["r²SCAN single point (16 atoms, 192 k-points): 64 s on 4 vCPUs (Intel Xeon).", "r²SCAN single point, 122 runs: from 10 s (16 atoms, 192 k-points) to 2.3 min (32 atoms, 96 k-points) on 16 vCPUs, summing to 98 min.", "r²SCAN DFPT permittivity and Born charges with their ground state (16 atoms, 144 k-points, further k-points of its own for the field's response): 2.5 min on 16 vCPUs (Intel Xeon).", "phonopy, phonon spectrum and thermal properties from given force constants (16 atoms): 5 s on 4 vCPUs (AMD EPYC).", "phonopy, phonon density of states from given force constants (16 atoms): 3 s on 4 vCPUs (AMD EPYC).", "phonopy, phonon dispersion from given force constants (16 atoms): 2 s on 4 vCPUs (AMD EPYC).", "Together these used 27 vCPU-hours."]}}